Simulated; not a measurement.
{"formula": "SrNiGa3", "space_group": "Cmcm", "property": "relaxed structure and formation energy", "method": {"name": "r²SCAN", "program": "dft", "known_error": "On alloys and other crystals with few anions or none in our tests, it missed measured formation enthalpies by 0.05 eV per atom and volumes by 1.5% on average. Its competing phases and elements may have used any of our builds. Put on one zero, their energies agreed within 0.13 meV per atom in nine of ten, but about one magnetic run in fifty ended in another state."}, "notes": ["A learned potential took the relaxation's first steps, and DFT finished it. No distortion of lower symmetry was looked for, except any that an order of spins or orbitals brings, so the crystal may be unstable against one.", "The hull is built from a list of measured and predicted phases of these elements, in the same method. Most of those were relaxed by a learned potential and then loosely by DFT, which in a few left the potential's cell as it was.", "In our tests the cohesive energies of 22 transition metals missed by 0.4 eV per atom on average, and a compound carries its elements' errors in proportion.", "The states at the Fermi level are averaged over about 0.1 eV.", "A label such as Ga1 counts that element's sites, in the structure's order.", "The formation energy is relative to fcc Sr (ferromagnetic in r²SCAN, unlike the real metal; the moments lower that metal by about 8 meV per Sr atom), ferromagnetic fcc Ni and α-Ga.", "Our list of phases has no other structure of this formula, so none was compared."], "values": {"formation_energy_eV_per_atom": -0.472, "energy_above_hull_meV_per_atom": 57, "cohesive_energy_eV_per_atom": 3.47, "band_gap_eV": 0.0, "states_at_fermi_level_per_eV_per_atom": 0.31, "unenhanced_sommerfeld_coefficient_mJ_per_K2_per_mol_of_atoms": 0.73, "density_g_per_cm3": 6.24, "volume_Å3_per_atom": 18.93, "magnetic_order": "none", "dimensions_of_bonding": 3, "is_polar": false, "nearest_neighbours_Å": {"Ni–Ga": 2.41, "Sr–Ga": 3.14}, "neighbours": {"Sr": "12 Ga at 3.14 to 3.37 Å and 5 Ni (2 at 3.30, 1 at 3.48 and 2 at 3.51 Å)", "Ni": "5 Ga (1 at 2.41 and 4 at 2.44 Å) and 5 Sr (2 at 3.30, 1 at 3.48 and 2 at 3.51 Å)", "Ga1": "1 Ni at 2.41 Å, 4 Ga at 2.68 Å and 4 Sr (2 at 3.14 and 2 at 3.23 Å)", "Ga2": "2 Ni at 2.44 Å, 6 Ga (2 at 2.68, 3 at 2.98 and 1 at 3.27 Å) and 4 Sr (2 at 3.30 and 2 at 3.37 Å)"}, "shortest_distances_of_other_pairs_Å": {"Ni–Ni": 3.62}, "lowest_mixture_of_other_formulas": [{"formula": "SrGa2", "space_group": "P6/mmm", "share_of_atoms": 0.45, "formation_energy_eV_per_atom": -0.602, "structure_is_from": "the Materials Project"}, {"formula": "SrNi2Ga3", "space_group": "Cmcm", "share_of_atoms": 0.3, "formation_energy_eV_per_atom": -0.506, "structure_is_by_analogy": true}, {"formula": "Ni2Ga3", "space_group": "P-3m1", "share_of_atoms": 0.25, "formation_energy_eV_per_atom": -0.426, "structure_is_from": "the Materials Project"}], "energy_above_that_mixture_meV_per_atom": 57}, "structure": {"cell": {"a": 6.253, "b": 10.17, "c": 5.953}, "sites": [["Sr", "4c", 0, 0.241, 0.25], ["Ni", "4c", 0, 0.8988, 0.25], ["Ga", "4c", 0, 0.6621, 0.25], ["Ga", "8e", 0.2614, 0, 0]], "relaxed_in": "r²SCAN", "before_relaxation": {"source": "a guess, made by putting other elements into another crystal's structure, and relaxing or resizing it with learned potentials", "space_group": "Cmcm", "cell": {"a": 6.289, "b": 10.196, "c": 5.938}, "sites": [["Sr", "4c", 0, 0.2465, 0.25], ["Ni", "4c", 0, 0.8912, 0.25], ["Ga", "4c", 0, 0.6565, 0.25], ["Ga", "8e", 0.2499, 0, 0]]}}, "notes_on_the_results": {"notes": ["The relaxed crystal is itself among the listed phases, one built by analogy with a form of SrPdGa₃.", "No lower state came from starting with parallel or opposed spins."]}, "run_times": {"relaxation_and_ground_state": ["The learned potential PET-OMat, first guess at the structure, which DFT may not use (10 atoms): 9 s on 4 vCPUs (AMD EPYC).", "r²SCAN single point, 8 runs (10 atoms): from 14 s (180 k-points, light settings) to 49 s (180 k-points, spin-polarised, light settings) on 4 vCPUs (Intel Xeon), summing to 3.6 min.", "r²SCAN single point, 4 runs (20 atoms, spin-polarised, light settings): from 13 s (90 k-points) to 59 s (108 k-points) on 16 vCPUs (Intel Xeon), summing to 1.9 min.", "r²SCAN relaxation (10 atoms, 192 k-points, 5 steps): 12 s on 16 vCPUs (Intel Xeon).", "r²SCAN single point with band energies (10 atoms, 240 k-points, bands at 211 k-points): 33 s on 16 vCPUs (Intel Xeon).", "Together these used 57 vCPU-minutes."]}}